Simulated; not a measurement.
{"formula": "Ga27As26N", "space_group": "P1", "property": "point defect", "of": {"defect": "C on N's site"}, "method": {"name": "HSE06 supercell at one k-point, with the atoms held where r²SCAN left them after a search in PBEsol, and corrected for its size", "program": "VASP 6.6.1, with our DFT code for the band gap and the permittivities, and pydefect 0.10.1 for the correction", "known_error": "Only two deep acceptors' levels were checked, which were 0.06 and 0.13 eV deeper than measured."}, "notes": ["Charges from +1 to −1 were calculated, in a supercell of 108 atoms whose images lie 13.8 Å apart. There, at one mean-value k-point, away from Γ, VASP relaxed ten defect structures with PBEsol, and then, with r²SCAN, the best at each charge that the defect held. A relaxation stops, often at its first step in the second functional, once it is predicted to gain under 4 meV more in the first or 8 meV in the second, and that gain is counted. One that runs out of steps may have up to 50 meV left. The size correction (after Kumagai and Oba) uses a static permittivity of 14.1.", "But for a few atoms, the crystal's cell is nearly 27 copies of a smaller one. The smaller cell's bands and phonon branches are folded into this one's zone, so a gap may be direct, or a state or mode lie at Γ, only by that folding.", "Only the nearest neighbours are listed, so longer bonds may be left out.", "A shallow level's depth isn't the hybrid's own, since the model takes its mass and permittivity from the study in r²SCAN."], "caution": "Some of these results are doubtful; see the notes after them.", "values": {"host_band_gap_eV": 1.07, "stable_charges": [0, -1], "transition_levels": [{"charges": "0/-1", "above_valence_band_eV": 0.02, "below_conduction_band_eV": 1.04, "kind": "shallow acceptor"}]}, "structure": {"cell": {"a": 6.882, "b": 13.181, "c": 14.335, "alpha": 67.9, "beta": 85.42, "gamma": 85.01}, "sites": [["Ga", "1a", 0, 0, 0], ["Ga", "1a", 0.0177, 0.1609, 0.4059], ["Ga", "1a", 0.0405, 0.0774, 0.6989], ["Ga", "1a", 0.1148, 0.2237, 0.1156], ["Ga", "1a", 0.1475, 0.2975, 0.8168], ["Ga", "1a", 0.1812, 0.3713, 0.5194], ["Ga", "1a", 0.2198, 0.4449, 0.2231], ["Ga", "1a", 0.2599, 0.5225, 0.9256], ["Ga", "1a", 0.2938, 0.5942, 0.6295], ["Ga", "1a", 0.3386, 0.6636, 0.334], ["Ga", "1a", 0.3704, 0.7435, 0.0373], ["Ga", "1a", 0.4067, 0.8224, 0.7366], ["Ga", "1a", 0.4372, 0.8952, 0.4421], ["Ga", "1a", 0.482, 0.9686, 0.1477], ["Ga", "1a", 0.5194, 0.041, 0.8449], ["Ga", "1a", 0.573, 0.1292, 0.5289], ["Ga", "1a", 0.605, 0.1901, 0.2831], ["Ga", "1a", 0.6293, 0.2587, 0.9705], ["Ga", "1a", 0.6667, 0.3339, 0.6692], ["Ga", "1a", 0.7044, 0.3786, 0.3759], ["Ga", "1a", 0.7416, 0.4822, 0.0754], ["Ga", "1a", 0.7755, 0.5571, 0.7779], ["Ga", "1a", 0.8087, 0.6281, 0.4793], ["Ga", "1a", 0.8485, 0.6998, 0.1887], ["Ga", "1a", 0.8888, 0.7797, 0.8882], ["Ga", "1a", 0.9213, 0.8525, 0.5898], ["Ga", "1a", 0.9612, 0.9253, 0.2972], ["As", "1a", 0.0252, 0.804, 0.0298], ["As", "1a", 0.0615, 0.8817, 0.7291], ["As", "1a", 0.0897, 0.9627, 0.4333], ["As", "1a", 0.1371, 0.0294, 0.1391], ["As", "1a", 0.1745, 0.1032, 0.8408], ["As", "1a", 0.2103, 0.1797, 0.5378], ["As", "1a", 0.2466, 0.2488, 0.259], ["As", "1a", 0.2868, 0.3262, 0.9562], ["As", "1a", 0.3226, 0.3991, 0.6586], ["As", "1a", 0.368, 0.4664, 0.363], ["As", "1a", 0.3983, 0.5482, 0.066], ["As", "1a", 0.4342, 0.6257, 0.7666], ["As", "1a", 0.4671, 0.6983, 0.4716], ["As", "1a", 0.5096, 0.7718, 0.1768], ["As", "1a", 0.5456, 0.8452, 0.8783], ["As", "1a", 0.5833, 0.927, 0.577], ["As", "1a", 0.6216, 0.9983, 0.2883], ["As", "1a", 0.6572, 0.0671, 0.9875], ["As", "1a", 0.6947, 0.1435, 0.6832], ["As", "1a", 0.7669, 0.2855, 0.1136], ["As", "1a", 0.8032, 0.3612, 0.8104], ["As", "1a", 0.836, 0.4308, 0.5079], ["As", "1a", 0.8742, 0.5021, 0.2193], ["As", "1a", 0.9155, 0.5848, 0.917], ["As", "1a", 0.9494, 0.6567, 0.6188], ["As", "1a", 0.9932, 0.7295, 0.3248], ["N", "1a", 0.7264, 0.2146, 0.3984]], "relaxed_in": "r²SCAN", "starting_structure": "a calculated one from the Open Quantum Materials Database"}, "ground_state": {"method": "r²SCAN", "program": "our DFT code", "energy_above_hull_meV_per_atom": 28, "magnetic_order": "none"}, "notes_on_the_results": {"notes": ["VASP then ran HSE06 on two of the defect's structures and on the perfect cell, with the atoms held. Those are the states that were stable in r²SCAN or might become so, and the hybrid hasn't tested any other charge. The valence-band top is the perfect cell's highest level, moved by r²SCAN's step from its k-point to the true top, and the gap of 1.1 eV is HSE06's by our DFT code.", "As the Fermi level rises through the gap, the defect's charge goes from 0 to −1. (0/−1) is shallow: no deeper state of its hole was found, and a hydrogen-like model with a calculated band mass of 0.35 free-electron masses binds it by roughly 0.024 eV. No positive state was found to be stable in the gap.", "Counting from the valence-band top, the study from r²SCAN's energies, in the same gap, has (0/−1) shallow, about 0.024 eV from the valence-band top by a hydrogen-like model.", "At a charge of −1, it has 4 Ga at 2.04 Å, where N had 4 Ga at 2.05 Å.", "In HSE06 some of the charge is in a band at a charge of 0, so that state is left out.", "These further numbers aren't settled. A state at a charge of 0 isn't counted, since some of the charge is in a band. If it is counted, then by HSE06's own states, at 0 and −1, (0/−1) lies 0.21 eV inside the valence band. The energy of so spread a hole depends on the cell. At its one k-point, the perfect crystal's highest filled level lies 0.38 eV below the valence-band top, and the hole gains up to 0.05 eV by exchange with itself.", "The remaining notes are on the crystal's structure and ground state.", "At its size, the gap in r²SCAN is typically 20 to 40% too narrow, by our tests, and can be under half the real one."]}, "run_times": {"this_property": ["Our DFT code, r²SCAN single point (54 atoms, 12 k-points): 3.2 min on 4 vCPUs (Intel Xeon Platinum 8375C).", "Our DFT code, HSE06 single point (54 atoms, 4 k-points): 11 min on 32 vCPUs (AMD EPYC).", "Our DFT code, r²SCAN single point with band energies (54 atoms, 20 k-points, bands at 4 k-points): 61 s on 16 vCPUs (AMD EPYC).", "Our DFT code, r²SCAN DFPT Γ-point phonons, permittivity and Born charges with their ground state (54 atoms, 36 k-points, further k-points of its own for the field's response): 2.4 h on 16 vCPUs (AMD EPYC).", "pydefect, finite-size charge corrections, 10 runs: 2 to 3 s each on 4 vCPUs, summing to 21 s.", "Its runs, timed or not, include those on the perfect crystal, and the semilocal search for the defect's structures."]}}